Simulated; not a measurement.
{"formula": "V6SiSb", "space_group": "Pm-3", "property": "optical response and colour of a metal", "method": {"name": "r²SCAN", "program": "dft", "known_error": "In our tests on 21 metals, its reflectance near 633 nm missed the measured one by 4 percentage points in the median, but by 19 to 28 in copper, TiN and AuAl₂, and in an earlier test by 38 in VN."}, "notes": ["The spectrum is that of independent particles, without local fields or spin–orbit coupling. The free electrons' damping isn't calculated, but taken as 0.1 eV. The transitions between bands are smeared by 0.1 eV, and their lifetimes, which would smooth peaks and dips, are left out.", "A reflectance is a flat surface's at normal incidence, and the colour is that of its mirror reflection in daylight. They and ε are means over polarisations. The film is free-standing and has that mean ε, and the sunlight is AM1.5G. The sphere is far smaller than the wavelength, and a value for a range is a mean over photon energy. The dip is the lowest clear local minimum from 390 to 750 nm, and its place is only rough.", "The lowest plasmon is taken as the first energy at which ε₁ rises through zero with an ε₂ under 2, or under 5 if that zero is sharp. The strongest peak of energy loss can lie far higher. Over 8 eV ε₁ often grazes zero, so the plasmon can be many eV wide, and another zero could have counted. Its energy hasn't been tested against measurement."], "values": {"unscreened_plasma_energy_of_free_electrons_eV": 2.93, "lowest_plasmon_eV": 20.2, "interband_onset_eV": null, "reflectance_percent": {"450 nm": 58, "550 nm": 59, "633 nm": 63, "650 nm": 63}, "permittivity_at_633_nm": {"ε1": -3.1, "ε2": 33}, "dip_in_reflectance": {"wavelength_nm": 400, "reflectance_percent": 55}, "interband_ε2": {"0.5 eV": 68, "0.75 eV": 53, "1 eV": 50, "1.25 eV": 45, "1.5 eV": 32, "2 eV": 31, "3 eV": 18, "5 eV": 7.4}, "plasmonic_quality_−ε1/ε2_at_633_nm": 0.09, "colour_CIELAB": {"L*": 82, "a*": 2, "b*": 1, "C*": 2}, "sunlight_absorbed_by_an_opaque_piece_percent": 38, "daylight_through_a_10_nm_film_percent": 16, "absorption_of_a_small_sphere_in_water_um2_per_um3": {"400 to 700 nm": 11, "700 to 1350 nm": 3.6}, "mean_interband_ε2_from_800_to_2500_nm": 49}, "structure": {"cell": {"a": 4.799}, "sites": [["V", "6f", 0.2365, 0, 0.5], ["Si", "1a", 0, 0, 0], ["Sb", "1b", 0.5, 0.5, 0.5]], "relaxed_in": "r²SCAN", "starting_structure": "a calculated one, made by putting other elements into a structure from the Materials Project or the Crystallography Open Database and relaxing it with the learned potential PET-OMat"}, "ground_state": {"method": "r²SCAN", "program": "dft", "energy_above_hull_meV_per_atom": 25, "magnetic_order": "none"}, "notes_on_the_results": {"notes": ["The mean ε₁ first rises through zero at 0.55 eV, but with an ε₂ of 69 that is too damped to count as a plasmon. The lowest zero that is sharp, or has little loss, is the plasmon at 20.20 eV.", "The mean ε₂ of the transitions between bands is already over 1 at 0.3 eV, the lowest energy that is looked at, so no onset is given. A clear window, in which it stays under 1 just above the plasmon, is looked for only where the plasmon lies under 5 eV.", "The absorption of a small sphere of it in water has no strong, clear peak between 0.5 and 5 eV, but rises to 63 μm² per μm³ by 5 eV. The sphere's plasmon needs ε₁ near −3.5 and a small ε₂."]}, "run_times": {"this_property": ["r²SCAN single point with independent-particle optics (8 atoms, 9×9×9 k-mesh, 114 bands, k·p interpolation between the k-points): 46 s on 4 vCPUs (AMD EPYC)."]}}